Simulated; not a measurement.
{"formula": "La5Ru2In", "space_group": "I4/mcm", "property": "electric field gradients and quadrupole couplings", "method": {"name": "r²SCAN", "program": "dft", "known_error": "In our tests on 74 crystals, 83 quadrupole couplings of various elements lay typically 10% from the measured ones, and within 25% four times in five, though small ones can be far off."}, "notes": ["The gradients are for atoms at rest. Vzz is the tensor's principal value of largest size. A coupling is the size of eQVzz/h, for the isotope's tabulated quadrupole moment Q (Stone, IAEA, INDC(NDS)-0833, 2021). A site's number counts its element's sites in the structure's order.", "Spin–orbit coupling is left out, which can move the gradients at and beside In. In our tests it moved some heavy elements' by next to nothing, and Bi's in Bi₂Se₃ by over half."], "caution": "Some of these results are doubtful; see the notes after them.", "structure": {"cell": {"a": 7.992, "c": 14.648}, "sites": [["La", "4c", 0, 0, 0], ["La", "16l", 0.1656, 0.6656, 0.1274], ["Ru", "8h", 0.3569, 0.8569, 0], ["In", "4a", 0, 0, 0.25]], "relaxed_in": "r²SCAN", "starting_structure": "a calculated one from the Alexandria database"}, "values": {"sites": {"La1": {"Vzz_1e21_V_per_m2": -1.98, "asymmetry": 0.0, "isotope": "139La", "quadrupole_coupling_size_MHz": 9.85, "highest_NQR_line_MHz": 2.11}, "La2": {"Vzz_1e21_V_per_m2": 9.26, "asymmetry": 0.02, "isotope": "139La", "quadrupole_coupling_size_MHz": 46.1, "highest_NQR_line_MHz": 9.88}, "Ru": {"Vzz_1e21_V_per_m2": -2.18, "asymmetry": 0.89, "isotope": "101Ru", "quadrupole_coupling_size_MHz": 24.3, "highest_NQR_line_MHz": 6.54}, "In": {"Vzz_1e21_V_per_m2": -6.73, "asymmetry": 0.0, "Vzz_axis": "along c (towards a neighbouring La)", "isotope": "115In", "quadrupole_coupling_size_MHz": 126, "highest_NQR_line_MHz": 21.0}}}, "ground_state": {"method": "r²SCAN", "program": "dft", "energy_above_hull_meV_per_atom": 38, "magnetic_order": "none"}, "notes_on_the_results": {"notes": ["By Löwdin's projections, In's p orbital along the axis of Vzz holds 0.88 electrons, and the two across it 0.83 each on average. These counts move charge from anions to cations, so they compare only between sites with like neighbours, and to about 0.03 electron. In our tests an imbalance of under 0.2 electron followed the gradient poorly.", "At La1, La2 and Ru, a coarser mesh of k-points may change the gradient by up to a quarter, or by 0.04 × 10²¹ V/m² where it is small.", "Where the asymmetry is near 1, Vzz's sign and axis say little."]}, "run_times": {"this_property": ["r²SCAN single point with electric field gradients (16 atoms, 432 k-points): 21 s on 16 vCPUs (AMD EPYC).", "r²SCAN single point with electric field gradients (16 atoms, 200 k-points): 43 s on 4 vCPUs (AMD EPYC).", "r²SCAN single point (16 atoms, 200 k-points): 63 s on 4 vCPUs (AMD EPYC).", "Together these used 13 vCPU-minutes."]}}